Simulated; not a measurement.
{"material": "amorphous SiO₂/largely crystalline HfO₂ with an oxide layer of 75% Be and 25% Ge", "family": "dipole layers between amorphous silica and largely crystalline hafnia", "design": {"dopant": "Be", "codopant": "Ge", "share": 25}, "added_cations_1e14_per_cm2": {"Be": 5.44, "Ge": 1.81}, "method": "Learned potentials made this structure. NEP89 quenched the two films, and PET-MAD relaxed them, and then, with every mass set to 25 u, melted the middle of the stack at 5000 K, held it at 3200 K for 4.5 ps, cooled it to 1400 K in 9 ps and then to 100 K, and relaxed it. r²SCAN at 500 eV (PAW, Γ point, dipole correction) then relaxed it for up to 12 steps, towards 0.12 eV/Å. Atoms tagged 0 stayed where the potentials put them, and those tagged 2 moved as one body. The undoped stacks' and crystalline oxides' values were calculated beforehand in the DFT code, with the same PAW files. A threshold shift is the vacuum step of a blank, which is the same stack with a layer of HfO₂, less this stack's.", "check_against_measurements": "This method missed its check: for six elements, differences between mean shifts were 0.32 V off, where 0.25 was allowed and predicting no change gives 0.44. That supports a large change's direction, and not its size. The other quantities are unchecked. No measured shift was compared for Be. No measured shift was compared for Ge.", "limits": "There is no silicon channel, gate metal or fixed charge, and the layer was put at the interface by hand. The potentials have no explicit long-range electrostatics. PET-MAD's energies favour large dipoles more than r²SCAN's do, so it probably exaggerates differences between layers. The slab's free faces can set its gap. The melt's height is fixed by an assumed volume for each oxide, which the added thickness mostly repeats.", "note": "This is one small glass. Its step scatters from glass to glass by 0.6 to 1.2 V, depending on the layer, so only the mean of many is a prediction. A state's shares are as the DFT code divides it among the atoms, and another division would give other shares.", "zero_of_the_shifts": "The blank only adds HfO₂ to HfO₂, which should shift nothing, yet its vacuum step lies 0.26 ± 0.05 V from that of the stack with no layer, for an unknown cause. So the zero of these shifts is unsure by about that much, and those from the blank were mostly more negative than the measured ones.", "threshold_shift_of_all_cells_V": {"mean": 0.095, "standard_error": 0.079, "cells": 124, "mean_from_the_stack_with_no_layer": 0.355}, "r2SCAN": {"vacuum_step_hafnia_less_silica_eV": -2.739, "slab_gap_eV": 1.658, "highest_filled_state_shares": {"O": 0.95, "Si": 0.05, "Hf": 0.0, "Be": 0.0, "Ge": 0.0}, "lowest_empty_state_shares": {"O": 0.4, "Si": 0.0, "Hf": 0.6, "Be": 0.0, "Ge": 0.0}, "threshold_shift_V": 1.22, "largest_force_left_eV_per_angstrom": 0.12, "dopants": {"Be": {"effective_coordination_number": 3.3, "oxygen_bond_angstrom": 1.599, "share_of_its_oxygens_on_Si": 0.53, "share_of_its_oxygens_on_Hf": 0.53}, "Ge": {"effective_coordination_number": 3.97, "oxygen_bond_angstrom": 1.75, "share_of_its_oxygens_on_Si": 0.71, "share_of_its_oxygens_on_Hf": 0.14}}, "Si_O_Si_bridges": 40, "oxygens_on_one_Si": 16, "O_O_bonds": 0}, "structure_from_the_learned_potentials": {"cell_angstrom": [10.5, 10.5, 28.0], "elements": "O Si O Si O O O Si O O Si Si O O Si Si O Si O Si O O O O O O Si O O Si Si O Si O O O O O O O O O Si O Si Si Si Si O O O O O O O O Si Si O O O O Si Si O O Si O O O O Si O O Hf O Hf O O O O O O O Hf Hf O Hf O O O O O O O O O O O Hf O Hf O O O Hf Hf O Hf O Hf O O O O Hf O O O O O Hf Hf Hf O Hf O Hf O O O O O Hf Hf O Hf Hf Hf O Hf O Hf O Be O Be O Be O Ge Be Ge O O Be Be O O O O O", "tags": "100110101110011100010110001110011100100000011001011110001000101100111110121121111111111222122111222222212111222122212121222111112221211222211122111111111111111111", "positions_angstrom": [[5.305, 3.442, 11.837], [8.084, 5.656, 6.624], [2.458, 1.23, 7.82], [1.83, 0.496, 13.384], [4.328, 6.383, 9.984], [4.621, 7.228, 5.529], [2.187, 3.0, 9.979], [8.967, 0.831, 7.208], [4.603, 7.43, 12.394], [6.137, 8.31, 10.594], [1.809, 2.88, 11.55], [7.81, 8.662, 6.825], [7.625, 8.585, 8.458], [8.729, 6.532, 10.835], [4.458, 6.92, 13.898], [6.778, 9.352, 9.568], [8.011, 5.58, 8.252], [2.859, 3.557, 5.791], [8.404, 7.239, 6.297], [7.937, 5.918, 12.118], [5.014, 1.647, 7.267], [0.105, 7.765, 13.302], [9.888, 1.575, 10.666], [6.356, 9.006, 6.193], [0.539, 3.223, 7.988], [4.599, 8.04, 7.992], [6.242, 2.183, 11.433], [9.218, 4.138, 9.939], [6.438, 5.778, 11.462], [5.016, 5.669, 5.943], [3.93, 6.607, 8.418], [7.893, 10.335, 10.256], [1.195, 7.464, 9.252], [2.694, 3.825, 12.551], [9.648, 1.973, 6.26], [4.716, 5.544, 7.521], [1.727, 9.41, 12.843], [10.43, 6.488, 8.976], [6.643, 5.344, 5.859], [5.637, 10.237, 8.782], [2.336, 6.854, 8.176], [2.965, 3.714, 7.402], [6.07, 1.26, 8.414], [8.794, 4.618, 12.636], [5.393, 6.957, 11.055], [10.417, 3.417, 6.47], [4.815, 8.59, 6.463], [0.614, 8.494, 11.908], [9.85, 0.458, 8.503], [10.132, 9.56, 11.197], [1.958, 1.351, 12.006], [4.758, 2.683, 14.502], [1.351, 7.389, 10.968], [3.967, 4.629, 5.196], [7.546, 1.38, 7.766], [0.984, 8.976, 9.068], [0.105, 4.94, 15.792], [3.644, 0.997, 6.678], [3.87, 9.921, 6.248], [9.304, 4.615, 6.239], [7.809, 2.526, 11.643], [1.226, 3.705, 5.487], [9.11, 5.712, 9.462], [9.267, 3.007, 11.071], [8.76, 9.914, 6.42], [3.258, 1.998, 5.431], [9.524, 0.102, 10.07], [8.789, 8.259, 15.471], [5.96, 2.039, 9.842], [0.251, 3.412, 11.951], [3.025, 2.997, 17.418], [2.073, 2.758, 8.355], [0.15, 4.394, 17.366], [3.244, 9.142, 20.982], [8.401, 3.864, 17.345], [10.253, 10.16, 17.128], [1.492, 8.028, 21.268], [3.193, 10.371, 17.116], [5.022, 7.747, 19.071], [1.838, 5.175, 18.875], [3.288, 0.41, 14.072], [8.337, 7.827, 19.194], [4.913, 2.42, 19.087], [5.462, 7.558, 15.02], [3.064, 1.315, 18.599], [3.391, 6.522, 18.624], [0.12, 3.713, 14.665], [10.243, 0.115, 22.37], [8.491, 4.213, 22.797], [4.99, 4.212, 22.804], [5.593, 10.422, 15.282], [8.494, 1.407, 22.746], [1.494, 9.467, 22.794], [3.182, 7.832, 16.964], [4.724, 5.306, 13.98], [10.313, 7.584, 17.514], [10.242, 9.143, 20.981], [8.491, 9.465, 22.796], [4.992, 6.655, 22.747], [3.244, 5.362, 22.373], [10.239, 1.365, 20.786], [3.244, 0.112, 22.373], [1.489, 6.657, 22.739], [8.552, 2.611, 19.055], [1.488, 1.408, 22.743], [10.149, 1.18, 18.498], [8.734, 8.874, 17.502], [8.999, 5.346, 15.78], [6.742, 0.113, 22.373], [3.245, 3.893, 20.982], [8.49, 2.777, 21.271], [8.328, 0.084, 18.599], [6.738, 3.894, 20.983], [3.244, 1.366, 20.791], [4.993, 9.464, 22.8], [0.023, 6.124, 18.798], [6.737, 6.616, 20.791], [6.663, 2.749, 17.183], [6.74, 9.144, 20.981], [1.32, 2.546, 19.077], [10.242, 6.615, 20.786], [8.491, 8.028, 21.27], [6.741, 5.362, 22.375], [1.494, 9.073, 17.395], [5.06, 5.165, 18.945], [7.401, 6.795, 15.377], [8.554, 5.322, 18.722], [4.891, 9.202, 16.718], [1.495, 4.215, 22.796], [3.243, 6.616, 20.789], [4.996, 1.406, 22.749], [3.702, 5.483, 16.752], [8.493, 6.654, 22.74], [4.884, 3.963, 17.397], [6.719, 6.544, 18.682], [10.243, 3.891, 20.981], [4.992, 8.026, 21.272], [1.494, 2.777, 21.269], [10.243, 5.363, 22.37], [5.542, 10.389, 18.155], [6.719, 1.339, 18.695], [1.27, 5.965, 15.652], [4.991, 2.776, 21.273], [6.741, 1.368, 20.789], [1.738, 8.229, 14.11], [1.419, 0.083, 18.866], [10.183, 8.308, 14.743], [1.04, 8.773, 15.376], [10.108, 4.105, 13.22], [9.714, 2.198, 16.65], [4.327, 3.813, 13.199], [2.735, 6.488, 15.874], [4.939, 0.951, 14.048], [6.818, 8.012, 17.106], [6.689, 5.318, 16.866], [0.023, 2.13, 15.267], [1.704, 3.78, 18.133], [5.778, 0.971, 12.477], [1.657, 7.745, 19.12], [7.683, 6.777, 13.452], [0.71, 1.097, 14.367], [2.966, 7.251, 14.404]]}, "structure_after_r2SCAN": {"cell_angstrom": [10.5, 10.5, 28.0], "elements": "O Si O Si O O O Si O O Si Si O O Si Si O Si O Si O O O O O O Si O O Si Si O Si O O O O O O O O O Si O Si Si Si Si O O O O O O O O Si Si O O O O Si Si O O Si O O O O Si O O Hf O Hf O O O O O O O Hf Hf O Hf O O O O O O O O O O O Hf O Hf O O O Hf Hf O Hf O Hf O O O O Hf O O O O O Hf Hf Hf O Hf O Hf O O O O O Hf Hf O Hf Hf Hf O Hf O Hf O Be O Be O Be O Ge Be Ge O O Be Be O O O O O", "tags": "100110101110011100010110001110011100100000011001011110001000101100111110121121111111111222122111222222212111222122212121222111112221211222211122111111111111111111", "positions_angstrom": [[5.266, 3.504, 11.778], [8.084, 5.656, 6.624], [2.458, 1.23, 7.82], [1.842, 0.571, 13.289], [4.32, 6.358, 9.97], [4.621, 7.228, 5.529], [2.185, 3.084, 9.955], [8.967, 0.831, 7.208], [4.558, 7.505, 12.287], [6.158, 8.308, 10.565], [1.791, 2.988, 11.512], [7.81, 8.662, 6.825], [7.625, 8.585, 8.458], [8.7, 6.58, 10.76], [4.393, 7.026, 13.784], [6.782, 9.365, 9.554], [8.011, 5.58, 8.252], [2.859, 3.557, 5.791], [8.404, 7.239, 6.297], [7.903, 6.035, 12.052], [5.014, 1.647, 7.267], [0.135, 7.824, 13.211], [9.894, 1.528, 10.676], [6.356, 9.006, 6.193], [0.539, 3.223, 7.988], [4.599, 8.04, 7.992], [6.249, 2.274, 11.392], [9.227, 4.146, 9.899], [6.409, 5.79, 11.433], [5.016, 5.669, 5.943], [3.93, 6.607, 8.418], [7.874, 10.366, 10.238], [1.199, 7.477, 9.228], [2.642, 3.98, 12.496], [9.648, 1.973, 6.26], [4.716, 5.544, 7.521], [1.711, 9.51, 12.691], [10.43, 6.488, 8.976], [6.643, 5.344, 5.859], [5.637, 10.237, 8.782], [2.336, 6.854, 8.176], [2.965, 3.714, 7.402], [6.07, 1.26, 8.414], [8.752, 4.826, 12.709], [5.385, 6.976, 11.002], [10.417, 3.417, 6.47], [4.815, 8.59, 6.463], [0.638, 8.515, 11.783], [9.85, 0.458, 8.503], [10.048, 9.517, 11.173], [2.027, 1.472, 11.956], [4.64, 2.789, 14.432], [1.376, 7.344, 10.945], [3.967, 4.629, 5.196], [7.546, 1.38, 7.766], [0.984, 8.976, 9.068], [0.037, 5.14, 15.598], [3.644, 0.997, 6.678], [3.87, 9.921, 6.248], [9.304, 4.615, 6.239], [7.819, 2.641, 11.615], [1.226, 3.705, 5.487], [9.116, 5.724, 9.434], [9.277, 2.968, 10.964], [8.76, 9.914, 6.42], [3.258, 1.998, 5.431], [9.512, 0.065, 10.039], [8.742, 8.477, 15.264], [5.975, 2.079, 9.815], [0.196, 3.462, 11.882], [2.921, 3.238, 17.169], [2.073, 2.758, 8.355], [0.052, 4.587, 17.17], [3.157, 9.397, 20.716], [8.305, 4.08, 17.089], [10.19, 10.4, 16.896], [1.405, 8.282, 21.001], [3.155, 10.576, 16.947], [4.932, 7.992, 18.782], [1.746, 5.408, 18.641], [3.3, 0.409, 13.987], [8.255, 8.07, 18.948], [4.829, 2.664, 18.821], [5.371, 7.726, 14.886], [2.977, 1.565, 18.352], [3.305, 6.732, 18.381], [0.138, 3.897, 14.515], [10.156, 0.369, 22.104], [8.404, 4.467, 22.53], [4.903, 4.466, 22.538], [5.622, 10.604, 15.22], [8.407, 1.661, 22.479], [1.407, 9.721, 22.528], [3.083, 8.036, 16.744], [4.711, 5.415, 13.904], [10.227, 7.842, 17.309], [10.154, 9.397, 20.715], [8.404, 9.719, 22.53], [4.905, 6.91, 22.48], [3.156, 5.617, 22.106], [10.152, 1.62, 20.519], [3.157, 0.366, 22.107], [1.402, 6.911, 22.473], [8.46, 2.865, 18.807], [1.401, 1.662, 22.476], [10.065, 1.428, 18.243], [8.66, 9.129, 17.258], [8.938, 5.549, 15.557], [6.655, 0.367, 22.106], [3.158, 4.147, 20.715], [8.403, 3.031, 21.004], [8.262, 0.34, 18.356], [6.651, 4.148, 20.717], [3.157, 1.62, 20.524], [4.906, 9.718, 22.533], [-0.072, 6.356, 18.543], [6.65, 6.871, 20.524], [6.58, 2.961, 16.916], [6.653, 9.398, 20.714], [1.236, 2.798, 18.837], [10.155, 6.869, 20.52], [8.404, 8.282, 21.004], [6.654, 5.616, 22.108], [1.43, 9.316, 17.183], [4.983, 5.394, 18.688], [7.346, 7.018, 15.156], [8.468, 5.56, 18.469], [4.83, 9.355, 16.587], [1.408, 4.469, 22.53], [3.156, 6.87, 20.522], [4.908, 1.661, 22.482], [3.616, 5.695, 16.528], [8.406, 6.908, 22.474], [4.8, 4.183, 17.129], [6.65, 6.761, 18.426], [10.156, 4.145, 20.715], [4.905, 8.28, 21.005], [1.407, 3.031, 21.003], [10.156, 5.617, 22.103], [5.497, 10.576, 17.997], [6.634, 1.564, 18.434], [1.161, 6.212, 15.552], [4.904, 3.03, 21.007], [6.654, 1.622, 20.522], [1.662, 8.323, 13.946], [1.334, 0.345, 18.636], [10.147, 8.466, 14.573], [0.994, 8.977, 15.187], [10.074, 4.26, 13.092], [9.62, 2.412, 16.408], [4.283, 3.931, 13.114], [2.637, 6.692, 15.695], [4.912, 1.066, 13.97], [6.77, 8.219, 16.887], [6.618, 5.527, 16.628], [0.009, 2.316, 15.075], [1.604, 4.018, 17.887], [5.802, 1.072, 12.446], [1.58, 7.985, 18.885], [7.607, 7.063, 13.254], [0.741, 1.251, 14.252], [2.886, 7.352, 14.233]]}, "run_times": ["melt and quench of 2 cells with the learned potential PET-MAD, 64 runs (162 atoms): 2,275 to 5,627 s each on 4 vCPUs (AMD EPYC, Intel Xeon).", "r²SCAN relaxation, 128 runs (162 atoms): 109 to 960 s each on 16 vCPUs (AMD EPYC, Intel Xeon).", "HSE06 single point, 4 runs (162 atoms): 334 to 816 s each on 16 vCPUs (AMD EPYC, Intel Xeon)."]}